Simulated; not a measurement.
{"formula": "K2Pb(BO3)2", "space_group": "R-3m", "property": "electric field gradients and quadrupole couplings", "method": {"name": "r²SCAN", "program": "dft", "known_error": "In our tests on 74 crystals, 83 quadrupole couplings of various elements lay typically 10% from the measured ones, and within 25% four times in five, though small ones can be far off."}, "notes": ["The gradients are for atoms at rest. Vzz is the tensor's principal value of largest size. A coupling is the size of eQVzz/h, for the isotope's tabulated quadrupole moment Q (Stone, IAEA, INDC(NDS)-0833, 2021).", "Spin–orbit coupling is left out, which can move the gradients at and beside Pb. In our tests it moved some heavy elements' by next to nothing, and Bi's in Bi₂Se₃ by over half.", "We haven't compared a gradient at Pb with measurement, so the known error doesn't cover it."], "caution": "Some of these results are doubtful; see the notes after them.", "values": {"sites": {"K": {"Vzz_1e21_V_per_m2": 1.71, "asymmetry": 0.0, "isotope": "39K", "quadrupole_coupling_size_MHz": 2.49, "highest_NQR_line_MHz": 1.24}, "Pb": {"Vzz_1e21_V_per_m2": 1.77, "asymmetry": 0.0}, "B": {"Vzz_1e21_V_per_m2": 2.71, "asymmetry": 0.0, "Vzz_axis": "along c", "isotope": "11B", "quadrupole_coupling_size_MHz": 2.66, "highest_NQR_line_MHz": 1.33}, "O": {"Vzz_1e21_V_per_m2": -10.2, "asymmetry": 0.94, "isotope": "17O", "quadrupole_coupling_size_MHz": 6.31, "highest_NQR_line_MHz": 1.68}}}, "structure": {"cell": {"a": 5.296, "c": 17.942}, "sites": [["K", "6c", 0, 0, 0.2064], ["Pb", "3a", 0, 0, 0], ["B", "6c", 0, 0, 0.4039], ["O", "18h", 0.1502, 0.8498, 0.5918]], "relaxed_in": "r²SCAN", "starting_structure": "a calculated one, made by putting other elements into a structure from the Materials Project or the Crystallography Open Database and relaxing it with the learned potential PET-OMat"}, "ground_state": {"method": "r²SCAN", "program": "dft", "energy_above_hull_meV_per_atom": 35, "magnetic_order": "none"}, "notes_on_the_results": {"notes": ["By Löwdin's projections, B's p orbital along the axis of Vzz holds 0.53 electrons, and the two across it 0.64 each on average. These counts move charge from anions to cations, so they compare only between sites with like neighbours, and to about 0.03 electron. In our tests an imbalance of under 0.2 electron followed the gradient poorly.", "Where the asymmetry is near 1, Vzz's sign and axis say little.", "The remaining notes are on the crystal's structure and ground state.", "At its size, the gap in r²SCAN is typically 20 to 40% too narrow, by our tests, and can be under half the real one."]}, "run_times": {"this_property": ["r²SCAN single point with electric field gradients (11 atoms, 245 k-points): 10 s on 4 vCPUs (Intel Xeon).", "r²SCAN single point (11 atoms, 245 k-points): 12 s on 4 vCPUs (Intel Xeon).", "Together these used 88 vCPU-seconds."]}}